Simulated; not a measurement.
{"formula": "SrPa2N4", "space_group": "Cmcm", "property": "electric field gradients and quadrupole couplings", "method": {"name": "r²SCAN", "program": "dft", "known_error": "In our tests on 74 crystals, 83 quadrupole couplings of various elements lay typically 10% from the measured ones, and within 25% four times in five, though small ones can be far off."}, "notes": ["The gradients are for atoms at rest. Vzz is the tensor's principal value of largest size. A coupling is the size of eQVzz/h, for the isotope's tabulated quadrupole moment Q (Stone, IAEA, INDC(NDS)-0833, 2021). A site's number counts its element's sites in the structure's order. The gradients are calculated with harder PAW data than usual, which can change the gradients at elements other than Pa by about a tenth.", "Spin–orbit coupling is left out, which can move the gradients at and beside Pa. In our tests it moved some heavy elements' by next to nothing, and Bi's in Bi₂Se₃ by over half.", "The remaining notes are on the crystal's structure and ground state.", "Few compounds of Pa have been made, so a missing competing phase is likelier than usual.", "The gap in r²SCAN is typically 20 to 30% too narrow, by our tests.", "With spin–orbit coupling a gap in r²SCAN is usually too narrow, so it needn't be nearer the real one than the gap without."], "values": {"sites": {"Sr": {"Vzz_1e21_V_per_m2": 2.27, "asymmetry": 0.48, "isotope": "87Sr", "quadrupole_coupling_size_MHz": 16.8, "highest_NQR_line_MHz": 2.74}, "Pa": {"Vzz_1e21_V_per_m2": 47.2, "asymmetry": 0.33, "Vzz_axis": "at 67° to its shortest bond (to N)"}, "N1": {"Vzz_1e21_V_per_m2": 1.62, "asymmetry": 0.8, "isotope": "14N", "quadrupole_coupling_size_MHz": 0.801, "highest_NQR_line_MHz": 0.76}, "N2": {"Vzz_1e21_V_per_m2": -1.98, "asymmetry": 0.33, "isotope": "14N", "quadrupole_coupling_size_MHz": 0.978, "highest_NQR_line_MHz": 0.815}, "N3": {"Vzz_1e21_V_per_m2": 2.01, "asymmetry": 0.46, "isotope": "14N", "quadrupole_coupling_size_MHz": 0.995, "highest_NQR_line_MHz": 0.862}}}, "structure": {"cell": {"a": 3.547, "b": 11.594, "c": 11.05}, "sites": [["Sr", "4c", 0, 0.104, 0.25], ["Pa", "8f", 0, 0.3653, 0.0717], ["N", "4a", 0, 0, 0], ["N", "4c", 0, 0.4437, 0.25], ["N", "8f", 0, 0.2595, 0.5974]], "relaxed_in": "r²SCAN", "starting_structure": "a calculated one from the Alexandria database"}, "ground_state": {"method": "r²SCAN", "program": "dft", "energy_above_hull_meV_per_atom": 67, "magnetic_order": "none"}, "notes_on_the_results": {"notes": ["The remaining notes are on the crystal's structure and ground state.", "The crystal lies 67 meV per atom above another structure of this formula, one built by analogy with a form of BaPa₂N₄, in space group Fd-3m."]}, "run_times": {"this_property": ["r²SCAN single point with electric field gradients (14 atoms, 192 k-points, 800 eV cutoff): 81 s on 4 vCPUs (AMD EPYC)."]}}